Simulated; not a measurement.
{"formula": "AgNi2CoF8", "space_group": "Cmmm", "property": "core-level binding energy in X-ray photoemission", "of": {"line": "F 1s"}, "method": {"name": "HSE06 without the valence electrons' spin–orbit coupling, with a core electron taken out of one atom in a supercell of 48 atoms, and the valence electrons relaxed (ΔSCF)", "program": "dft", "known_error": "In our tests without moments, this calculation in HSE06 missed 25 measured lines of B to Ti by 0.45 eV on average, mostly on the low side."}, "notes": ["Counted from the valence band's top, an energy tells as much of that top as of the atom's charge, and a spectrum that is counted from the Fermi level would lie higher.", "The energies are the calculation's own, with no measured line to set their scale. In the supercell, the DFT code's search for a lower state of the electrons was off. Satellites, vibrations and surfaces are left out.", "The remaining notes are on the crystal's structure and ground state.", "r²SCAN+U can choose the wrong magnetic order, or give one to a crystal that really has none."], "caution": "Some of these results are doubtful; see the notes after them.", "values": {"binding_energy_from_the_valence_band_top_eV": null, "range_over_the_sites_eV": 0.41, "counted_from": "the valence band's top"}, "structure": {"cell": {"a": 6.67, "b": 6.694, "c": 6.491}, "sites": [["Ag", "2a", 0, 0, 0], ["Ni", "4l", 0, 0.5, 0.2586], ["Co", "2d", 0, 0, 0.5], ["F", "4g", 0.3169, 0, 0], ["F", "4h", 0.3048, 0, 0.5], ["F", "8n", 0, 0.2067, 0.2769]], "relaxed_in": "r²SCAN+U (U = 2.4 eV on Ni and 2.3 eV on Co)", "starting_structure": "a calculated one from the Alexandria database"}, "ground_state": {"method": "r²SCAN+U", "program": "dft", "energy_above_hull_meV_per_atom": 36, "magnetic_order": "ferrimagnetic"}, "notes_on_the_results": {"notes": ["The hole leaves the supercell charged, and the permittivity with which that is corrected for couldn't be calculated. So the energies are too low, by up to about 1.5 eV in a supercell of the usual size, and aren't counted as this crystal's values. The range over the sites needs no such correction.", "These are the figures that aren't counted. F1 681.51 eV, F2 681.57 eV and F3 681.16 eV. Their mean over the atoms is 681.35 eV.", "The spins were started in the crystal's ferrimagnetic order, but without its U.", "The remaining notes are on the crystal's structure and ground state.", "The crystal has moments on Ag, which has no U, and in our tests on such compounds so narrow a gap in r²SCAN+U was typically a seventh of HSE06's."]}, "run_times": {"this_property": ["HSE06 single point (12 atoms, 64 k-points, spin-polarised): 3.1 min on 16 vCPUs (AMD EPYC).", "HSE06 ΔSCF core-level binding energy from a ground state and a core-hole run, 2 runs (48 atoms, 16 k-points, spin-polarised): 1.8 to 3.2 h each on 16 vCPUs.", "HSE06 ΔSCF core-level binding energy from a ground state and a core-hole run (48 atoms, 16 k-points, spin-polarised): 63 min on 32 vCPUs (AMD EPYC).", "r²SCAN+U single point, 2 runs (12 atoms, spin-polarised): 10 s (64 k-points) and 23 s (256 k-points) on 4 vCPUs (AMD EPYC).", "r²SCAN single point (12 atoms, 64 k-points, spin-polarised): 16 s on 4 vCPUs (AMD EPYC).", "r²SCAN ΔSCF core-level binding energy from a ground state and a core-hole run, 3 runs (48 atoms, 4×4×4 k-mesh, spin-polarised): 7.1 to 13 min each on 16 vCPUs (AMD EPYC), summing to 28 min.", "Together these used 123 vCPU-hours."]}}